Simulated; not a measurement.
{"formula": "Mn6O7F5", "space_group": "P1", "property": "magnetic ground state among collinear orders", "method": {"name": "r²SCAN+U (U = 1.7 eV on Mn)", "program": "dft", "known_error": "On oxides and halides with a U in our tests, it told rightly whether a magnet has a net moment or is an antiferromagnet in 158 of 184, missed measured ordered moments by 0.3 μB on average, and gave an order to 10 of 11 that really have none. Its competing phases and elements may have used any of our builds. Put on one zero, their energies agreed within 0.13 meV per atom in nine of ten, but about one magnetic run in fifty ended in another state."}, "notes": ["The moments are spins alone, and a site's is that within a sphere whose radius is about 0.4 of its atom's shortest bond.", "A label such as Mn6 counts that element's sites, in the structure's order.", "In our tests on oxides, the gap in r²SCAN with a U missed measured ones by 0.5 eV on average, and was about as often too wide as too narrow."], "caution": "Some of these results are doubtful; see the notes after them.", "values": {"magnetic_order": "antiferromagnetic", "kind_of_order_is_decided_in_this_method": false, "net_moment_μB_per_formula_unit": 0.0, "site_moments_μB": {"Mn6": [3.36, -3.36], "Mn4": [3.31, -3.31], "Mn1": [3.34, -3.34], "Mn2": [3.34, -3.34], "Mn3": [2.79, -2.79], "Mn5": [3.32, -3.32], "O4": [0.05, -0.05], "O5": [0.06, -0.06], "O2": [0.04, -0.04], "O3": [0.04, -0.04], "O7": [0.06, -0.06], "O1": [0.07, -0.07], "F1": [0.06, -0.06], "F4": [0.04, -0.04], "F2": [0.09, -0.09]}, "list_of_orders": [{"order": "spins opposed in half of the Mn–Mn pairs at 2.96 Å, none at 3.41 Å, all at 3.51 Å, all at 3.54 Å, none at 3.56 Å and all at 3.74 Å", "energy_meV_per_magnetic_atom": -1.1}, {"order": "parallel spins", "energy_meV_per_magnetic_atom": 0}, {"order": "the ground state's order (spins opposed in 1/4 of the Mn–Mn pairs at 2.96 Å, none at 3.41 Å, half at 3.51 Å, half at 3.54 Å, none at 3.56 Å and half at 3.74 Å)", "energy_meV_per_magnetic_atom": 2.1}, {"order": "spins opposed in 3/4 of the Mn–Mn pairs at 2.96 Å, half at 3.41 Å, half at 3.51 Å, half at 3.54 Å, none at 3.56 Å and half at 3.74 Å", "energy_meV_per_magnetic_atom": 21}, {"order": "spins opposed in all of the Mn–Mn pairs at 2.96 Å, none at 3.41 Å, all at 3.51 Å, all at 3.54 Å, all at 3.56 Å and all at 3.74 Å", "energy_meV_per_magnetic_atom": 34}]}, "structure": {"cell": {"a": 4.584, "b": 4.595, "c": 9.072, "alpha": 91.2, "beta": 90.35, "gamma": 93.6}, "sites": [["Mn", "1a", 0, 0, 0], ["Mn", "1a", 0.0143, 0.9887, 0.6501], ["Mn", "1a", 0.4796, 0.5203, 0.5031], ["Mn", "1a", 0.5072, 0.4966, 0.8282], ["Mn", "1a", 0.5322, 0.4659, 0.1527], ["Mn", "1a", 0.9782, 0.9592, 0.3267], ["O", "1a", 0.1868, 0.7972, 0.4918], ["O", "1a", 0.2967, 0.3163, 0.6586], ["O", "1a", 0.3264, 0.2856, 0.9925], ["O", "1a", 0.6777, 0.6661, 0.3313], ["O", "1a", 0.6837, 0.7064, 0.6559], ["O", "1a", 0.7138, 0.6884, 0.9857], ["O", "1a", 0.8197, 0.1609, 0.1678], ["F", "1a", 0.1917, 0.8102, 0.8351], ["F", "1a", 0.2183, 0.7593, 0.1654], ["F", "1a", 0.2806, 0.2849, 0.3423], ["F", "1a", 0.7627, 0.2173, 0.4938], ["F", "1a", 0.8228, 0.187, 0.8085]], "relaxed_in": "r²SCAN+U (U = 1.7 eV on Mn)", "starting_structure": "a calculated one from the Materials Project"}, "ground_state": {"method": "r²SCAN+U", "program": "dft", "energy_above_hull_meV_per_atom": 51}, "notes_on_the_results": {"notes": ["By their coarse meshes of k-points, the list's energies can be several meV off.", "The crystal's relaxation began in space group C2 with 18 atoms in the primitive cell, and didn't keep that symmetry.", "Another structure of this formula, one from the Materials Project in space group Cm, lies 24 meV per atom below the crystal.", "The magnetic order is undecided, since the order that was lowest in rougher runs has no final run on this structure. The values are for the lowest that has one. Spins are opposed in all of the Mn4–Mn5 pairs at 2.95 Å and in none of the Mn3–Mn4 pairs at 2.96 Å.", "This is the lowest state found from 30 collinear starts. The list's distances and energies, per Mn, are from rougher runs with fewer k-points, on the structure to which parallel spins first relaxed. With the two compared states relaxed and with the full k-points, this state lies 2.2 meV per Mn below parallel spins. The order that is lowest in the list ends 1.3 meV per Mn above this one. It seems to lack the change of structure that this one has. So that difference may be no coupling of the spins, and the pattern of the opposed spins is in doubt. The list leaves out further states, from +26 up.", "Parallel spins gain 5.7 meV per Mn by a distortion that changes the crystal's symmetry, to which an opposed order led, and the comparison allows for that.", "The electrons with a U may settle in several states, and this is the lowest that a search found in this cell."]}}